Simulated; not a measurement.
{"formula": "Mn2GeS4", "space_group": "Pnma", "property": "refractive index and optical absorption", "method": {"name": "r²SCAN by independent particles, moved to HSE06's gap, without excitons, local fields, phonons or spin–orbit coupling", "program": "dft", "known_error": "We have no test on magnets, and in our tests on 54 other crystals with direct gaps over 1.2 eV, it missed the refractive index measured below the gap by 3% on average."}, "notes": ["In a magnet one shift for all transitions is crude, and those within an ion's own shell, which colour many such crystals, are missing.", "The onsets share the error of HSE06's gap. In our tests on eight chalcogenides of divalent manganese, HSE06 missed the measured gap by 0.3 eV on average, and was about 1 eV too narrow in the one oxide.", "The remaining notes are on the crystal's structure and ground state.", "r²SCAN can choose the wrong magnetic order, or give one to a crystal that really has none."], "caution": "The crystal's structure or ground state is in some doubt; see the notes after the results.", "structure": {"cell": {"a": 12.717, "b": 7.403, "c": 6.021}, "sites": [["Mn", "4a", 0, 0, 0], ["Mn", "4c", 0.2713, 0.25, -0.0067], ["Ge", "4c", 0.0895, 0.25, 0.4146], ["S", "4c", 0.0927, 0.25, 0.7789], ["S", "4c", 0.4298, 0.25, 0.2426], ["S", "8d", 0.1677, 0.0157, 0.2495]], "relaxed_in": "r²SCAN", "starting_structure": "a measured one from the Crystallography Open Database"}, "values": {"refractive_index_at_long_wavelengths": 2.49, "electronic_permittivity": 6.21, "refractive_index_at_589_nm": 2.66, "refractive_index_at_589_nm_by_polarisation": {"along a": 2.61, "along b": 2.59, "along c": 2.77}, "birefringence_at_long_wavelengths": 0.142, "birefringence_at_589_nm": 0.184, "abbe_number": null, "onset_of_direct_absorption_at_1_per_μm_eV": 2.65, "onset_above_band_gap_eV": 0.48, "onset_of_direct_absorption_at_10_per_μm_eV": 3.31, "direct_absorption_at_589_nm_per_μm": 0, "efficiency_of_an_ideal_solar_cell_0.5_μm_thick_by_direct_absorption_percent": 8.6}, "ground_state": {"method": "r²SCAN", "program": "dft", "energy_above_hull_meV_per_atom": 0, "magnetic_order": "antiferromagnetic"}, "notes_on_the_results": {"notes": ["Every transition is moved up by 1.06 eV, which makes the least direct gap 2.20 eV, as in HSE06. The band gap in HSE06 is 2.16 eV, and without phonons nothing is absorbed between the two.", "The transition across r²SCAN's least direct gap, at Γ, is forbidden or nearly so: its Kane energy 2|p|²/m is under 0.01 eV. The first transition at that point whose mean Kane energy is 1 eV or more lies 1.79 eV higher.", "Direct absorption that is under 1 per μm, but can still matter in a thick piece, begins at the least direct gap of 2.20 eV.", "The polarisations' onsets lie close together: their spread, from where one reaches 1 per μm to where all do, is 0.07 eV.", "Up to 9 eV, the mean ε₂, smoothed, has a peak of 8.0 at 6.3 eV.", "The mean index rises by 0.1895 from 656 to 486 nm, for an Abbe number of 8.8, which doesn't count, since the crystal absorbs at or near those wavelengths.", "Sunlight (AM1.5G) offers 11.3 mA/cm² above the band gap of 2.16 eV, of which a film 500 nm thick on a mirror, with no reflection at its front, absorbs 5.1. With only the radiative loss of a perfect absorber with that gap, a film's efficiency would be 8.6%.", "The remaining notes are on the crystal's structure and ground state.", "The crystal's relaxation moved far from the starting structure.", "An atom of Mn has a shortest bond of 2.51 Å, against 2.28 in the starting structure. So it may have ended in a higher spin state than the real crystal's, and then the structure, moments and gap aren't the real one's.", "Without a U, the gap in r²SCAN of a compound with moments on an open d shell can be several times too narrow."]}, "run_times": {"this_property": ["HSE06 single point with band energies (28 atoms, 18 k-points, bands at 3 k-points, spin-polarised): 47 s on 32 vCPUs (AMD EPYC).", "r²SCAN single point with independent-particle optics, 2 runs (28 atoms, 90 k-points, spin-polarised): 77 s (1 k-point for the optics, 79 empty bands) and 32 min (149 empty bands) on 16 vCPUs (AMD EPYC).", "Together these used 9.2 vCPU-hours."]}}